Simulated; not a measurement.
{"formula": "NbO2I", "space_group": "Pnma", "property": "Seebeck coefficient against doping and temperature", "of": {"carriers": "holes"}, "method": {"name": "Boltzmann equation at a constant relaxation time, on r²SCAN's bands with spin–orbit coupling and without rVV10", "program": "The DFT code and BoltzTraP2 26.3.1", "known_error": "In our only tests with gaps over 1 eV in r²SCAN, on three oxides and TiCoSb, whose gaps reach 2.2 eV, it fell short of all 14 measured coefficients, typically by a third. Our checks add no k-points between the lines that a note describes, so a value can occasionally be off by several times what they show, above all where many bands cross near an edge, as in a supercell."}, "notes": ["Each mass is that of one parabolic band with as many holes and the same conductivity or Seebeck coefficient. Those are of the holes alone, and count the undoped crystal's own among them.", "The values without an axis are for grains of all orientations side by side.", "While one sign of carrier conducts, the coefficient depends on how the relaxation time changes with energy, and not on its length. The second set of values has scattering in proportion to the density of states, which in doped crystals missed measurements by more, nearly always falling short, and sometimes had the wrong sign.", "The highest power factor is sought among the dopings of 10¹⁷ to 10²¹ per cm³ that give the coefficient the carriers' own sign, and leave the Fermi level within 0.5 eV of the gap.", "Doping only moves the Fermi level in the static crystal's bands, which is crude at 10²¹ per cm³. Phonon drag and polarons are left out, and whether the crystal can be so doped or so heated isn't calculated.", "The remaining notes are on the crystal's structure and ground state.", "The gap in r²SCAN+rVV10 is typically 20 to 30% too narrow, by our tests."], "caution": "Some of these results are doubtful; see the notes after them.", "structure": {"cell": {"a": 20.953, "b": 3.763, "c": 3.917}, "sites": [["Nb", "4c", 0.0662, 0.25, 0.0473], ["O", "4c", 0.0723, 0.25, 0.5041], ["O", "4c", 0.4679, 0.25, 0.4948], ["I", "4c", 0.3251, 0.25, 0.4984]], "relaxed_in": "r²SCAN+rVV10", "starting_structure": "a calculated one from the Materials Project"}, "values": {"net_doping_per_cm3": [1e+18, 1e+19, 1e+20, 1e+21], "seebeck_coefficient_microvolt_per_K": {"300 K": [586, 389, 203, 64], "600 K": [682, 484, 289, 115], "900 K": [625, 532, 336, 151]}, "seebeck_coefficient_with_scattering_by_density_of_states_microvolt_per_K": {"300 K": [526, 329, 148, 35], "600 K": [627, 430, 238, 85], "900 K": [515, 487, 294, 124]}, "seebeck_coefficient_by_axis_microvolt_per_K": {"a": {"300 K": [557, 360, 173, 26], "600 K": [634, 435, 239, 50], "900 K": [635, 470, 272, 74]}, "b": {"300 K": [572, 374, 189, 51], "600 K": [663, 465, 270, 91], "900 K": [524, 510, 316, 132]}, "c": {"300 K": [594, 397, 210, 69], "600 K": [690, 492, 297, 123], "900 K": [641, 540, 345, 157]}}, "conductivity_over_relaxation_time_1e18_per_ohm_m_s": {"300 K": [0.026, 0.26, 2.5, 21], "600 K": [0.023, 0.23, 2.3, 20], "900 K": [0.024, 0.21, 2.1, 19]}, "conductivity_over_relaxation_time_by_axis_1e18_per_ohm_m_s": {"a": {"300 K": [0.0093, 0.092, 0.81, 4.2], "600 K": [0.006, 0.06, 0.56, 3.3], "900 K": [0.0045, 0.042, 0.4, 2.6]}, "b": {"300 K": [0.012, 0.12, 1.1, 8.3], "600 K": [0.0094, 0.093, 0.9, 7.0], "900 K": [0.0092, 0.077, 0.75, 6.2]}, "c": {"300 K": [0.057, 0.57, 5.6, 52], "600 K": [0.054, 0.54, 5.3, 50], "900 K": [0.057, 0.51, 5.1, 48]}}, "undoped_seebeck_coefficient_microvolt_per_K": {"600 K": -71, "900 K": -33}, "undoped_seebeck_coefficient_with_scattering_by_density_of_states_microvolt_per_K": {"600 K": -475, "900 K": -235}, "undoped_seebeck_coefficient_by_axis_microvolt_per_K": {"a": {"600 K": null, "900 K": 415}, "b": {"600 K": -446, "900 K": -282}, "c": {"600 K": -2, "900 K": 2}}, "undoped_conductivity_over_relaxation_time_1e18_per_ohm_m_s": {"600 K": 0.00016, "900 K": 0.011}, "undoped_conductivity_over_relaxation_time_by_axis_1e18_per_ohm_m_s": {"a": {"600 K": null, "900 K": 0.0014}, "b": {"600 K": 0.0001, "900 K": 0.0063}, "c": {"600 K": 0.00035, "900 K": 0.026}}, "undoped_carriers_of_each_sign_per_cm3": {"600 K": 3200000000000000.0, "900 K": 2.6e+17}, "fermi_level_below_the_valence_band_top_eV": {"300 K": [-0.11, -0.05, 0.02, 0.15], "600 K": [-0.28, -0.16, -0.04, 0.14], "900 K": [-0.47, -0.3, -0.11, 0.11]}, "conductivity_mass_in_electron_masses": {"300 K": [1.1, 1.1, 1.1, 1.3], "600 K": [1.2, 1.2, 1.2, 1.4], "900 K": [1.3, 1.3, 1.4, 1.5]}, "seebeck_mass_in_electron_masses": {"300 K": [2.0, 2.1, 2.1, 2.2], "600 K": [2.2, 2.2, 2.2, 2.1], "900 K": [2.1, 2.1, 2.1, 2.0]}, "highest_power_factor_over_relaxation_time_1e10_W_per_m_K2_s": {"300 K": 12, "600 K": 28, "900 K": 43}, "doping_at_that_power_factor_per_cm3": {"300 K": 3e+20, "600 K": 6e+20, "900 K": 9e+20}, "seebeck_coefficient_at_that_power_factor_microvolt_per_K": {"300 K": 130, "600 K": 152, "900 K": 162}, "gap_of_these_bands_eV": 1.11}, "ground_state": {"method": "r²SCAN+rVV10", "program": "dft", "energy_above_hull_meV_per_atom": 0, "magnetic_order": "none"}, "notes_on_the_results": {"notes": ["The undoped crystal's own electrons and holes change the coefficient by 10 μV/K or more up to 10¹⁸ per cm³ at 900 K, and the second set's often at heavier doping and lower temperature too. Those values hang on the gap, and on giving electrons and holes the same relaxation time. r²SCAN usually makes a gap too narrow. HSE06 gives these bands a gap of 1.67 eV.", "The bands have a gap of 1.11 eV, against a gap of 1.11 eV without spin–orbit coupling.", "The sums count the calculated bands' states within 1.2 eV of the band edges, with BoltzTraP2's limit on the Fermi function's argument (fd._FD_XMAX) set to 60. For the second set, our script finds the mean squared velocity at each energy in bins of 0.005 meV, on up to eight randomly shifted k-meshes.", "BoltzTraP2 interpolated the bands from 999 k-points that symmetry leaves distinct, and misses further points near the edges by about 1 meV. The crystal's lattice planes lie up to 21.0 Å apart, so each k-point near a band edge was put on a line of 16 across the zone, at right angles to those planes. As a check, the sums were repeated with lines of half as many, and with a Fourier series that is smoother from one line to the next, each time with other random shifts. That changes the given tables of Seebeck coefficients and conductivities by 5% or less, with a coefficient's size taken as at least 86 μV/K and at most 500. Any that it changes by over 5%, or doesn't give, is null, as is an axis's coefficient wherever its conductivity is. So is any mass or power factor that rests on one, or itself changes by over 10%, or whose best doping isn't settled.", "The undoped values hang on the gap, and the coefficient above all on the assumption that electrons and holes have the same relaxation time. At 600 K they hold only for a perfect crystal, since a real one's defects can outnumber so few carriers. At 300 K so few carriers cross the gap that they aren't given."]}, "run_times": {"this_property": ["r²SCAN single point, 2 runs (16 atoms): 9 s (30 k-points) and 22 s (128 k-points) on 4 vCPUs (AMD EPYC).", "r²SCAN single point with band energies (16 atoms, 30 k-points, bands at 86 k-points): 12 s on 16 vCPUs (AMD EPYC).", "r²SCAN single point with band energies (16 atoms, 30 k-points, bands at 23 k-points): 13 s on 4 vCPUs (AMD EPYC).", "r²SCAN+SOC single point with band energies, 3 runs (16 atoms, 30 k-points): from 26 s (bands at 41 k-points) to 61 s (bands at 129 k-points) on 16 vCPUs (AMD EPYC), summing to 2.2 min.", "r²SCAN+SOC single point with band energies, 4 runs (16 atoms, 30 k-points): from 59 s to 6.5 min (both of those: bands at 192 k-points) on 16 vCPUs (Intel Xeon), summing to 15 min.", "BoltzTraP2, band interpolation and Boltzmann transport, 3 runs (16 atoms, 16 bands): from 20 s (563 irreducible k-points) to 95 s (999 irreducible k-points) on 4 vCPUs, summing to 3.2 min.", "Together these used 4.8 vCPU-hours."]}}